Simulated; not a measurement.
{"subject": "Segregation of Ru in place of Si to the coincidence interface of Si-terminated CoSi2(111) with Ru(0001)", "series": ["Guests in place of Si at the coincidence interface of Si-terminated CoSi2(111) with Ru(0001), in which the guest changes", "Ru in place of Si at the interfaces of CoSi2 (fluorite), in which the other material or the faces that meet changes"], "method": "Plane-wave PAW r²SCAN, at a cutoff of 510 eV, with no spin–orbit coupling, zero-point energy or entropy. The periodic cell has 157 sites and one guest for every 0.86 nm² of the interface, 9.9 Å from its images. Its size is fixed, and its second interface, whose atoms are held, is 15.3 Å away across the CoSi2. The learned potential PET-MAD proposed forms at the interface from 48 starts. r²SCAN relaxed 7 of those forms, mostly the likeliest to be lowest. The perfect crystal, in a cell of 96 sites, was searched likewise. Throughout, the perfect crystal included, the guest replaces one Si atom. It may prefer another sort of site, which isn't compared here. A guest beside a vacancy wasn't tried, and a large one may lie lower there. Nor was it tried on the sites of the Ru or inside that, where it may lie lower. Relaxations ran to 0.015 eV/Å, looser than the program's default, on 4 k-points with a Gaussian smearing of 0.25 eV. Each energy is a single point on 27 k-points, at a smearing of 0.15 eV, with a search for lower electronic states, extrapolated to no smearing. In those the program solves a few k-points and interpolates to the rest, which isn't its default, and the search's trials take a coarser mesh. The other cells' meshes are about as dense. The other methods are such single points on r²SCAN's lowest structures, scaled to their own volume of CoSi2: PBEsol (390 eV, lengths × 0.9993) and RPBE (390 eV, lengths × 1.0144). Neighbours are an element's atoms up to 1.25 times as far as its nearest. A segregation energy is a form's energy less that of the guest's lowest form in the perfect crystal, so a negative one means that the interface binds it. Whether the guest would dissolve or precipitate isn't tested.", "known_errors": "In our tests on 6 cases at interfaces, twice the area moved the lowest segregation energy by 0.04 eV on average (8% of the mean size, and at most 0.11 eV), and the change in the work of separation by 0.07 eV on average (8% of the mean size, and at most 0.18 eV). Harder searches on other potentials found a form over 0.05 eV lower, in the bulk or at the interface, in none of 20 random cases, and on the faces in 4 of 20. None of those tests had a compound wire or SiO2. ", "lab_check": "Too few measurements could be compared to pass or fail our segregation energies at interfaces. Against the only one, a loosely measured enthalpy at Al's interface with Al₂O₃, r²SCAN bound the guest too weakly, by 57% of the measured size.", "clean_interface": {"method": "r²SCAN", "surface_cells_of_wire_and_partner": [7, 13], "angle_between_their_shortest_lattice_vectors_deg": 5.2, "wire_strain_percent": 0, "partner_principal_strains_percent": [2.0, 2.0], "wire_thickness_A": 15.3, "partner_thickness_A": 8.5, "wire_atoms_in_a_full_layer": 21, "wire_atoms_added_at_the_interface": 0, "wires_outer_layers": [{"atoms": 21, "spacing_from_the_partners_first_layer_A": 2.6}], "pairs_across_the_interface": {"Co-Ru": {"shortest_A": 2.7, "within_3.26_A": {"pairs_per_nm2": 17.5, "mean_A": 2.77}}, "Si-Ru": {"shortest_A": 2.28, "within_3.08_A": {"pairs_per_nm2": 29.2, "mean_A": 2.61}}}, "a_layer_of_the_wire": "It has 3 planes, over which its values are means. The outermost plane is 1.89 Å from the partner's first layer.", "work_of_separation_J_m2": 3.85, "work_of_parting_one_layer_within_the_wire_J_m2": 3.13, "found_by": "learned potentials' searches over translations and the number of the wire's formula units, with the lowest forms relaxed in r²SCAN. The orientation and termination were chosen, and the interface was kept sharp."}, "in_the_perfect_crystal": [{"form": "in place of Si", "r²SCAN": {"site_without_the_guest": {"neighbours": "4 Co at a mean 2.30 Å and 6 Si at a mean 2.66 Å", "Voronoi_volume_A3": 13.5}, "guest_to_neighbours_A": {"Co": [2.3, 2.31, 2.31, 2.31], "Si": [2.68, 2.68, 2.68, 2.68, 2.68, 2.68]}, "guest_Voronoi_volume_A3": 13.7, "largest_move_of_the_host_A": 0.03, "guest_Bader_charge_e": -0.09}}], "at_the_interface": [{"form": "off its site, 3.1 Å from the plane, with one Si site left empty 2.2 Å away", "such_places_per_nm2": 3.5, "r²SCAN": {"site_without_the_guest": {"neighbours": "4 Co at a mean 2.32 Å and 6 Si at a mean 2.60 Å", "Voronoi_volume_A3": 13.0}, "guest_off_that_site_A": 2.24, "guest_to_neighbours_A": {"Si": [2.36, 2.37, 2.39, 2.41, 2.44, 2.45, 2.54], "Co": [2.62, 2.63, 2.66, 2.68, 2.69, 2.82]}, "guest_Voronoi_volume_A3": 11.4, "largest_move_of_the_host_A": 0.23, "guest_Bader_charge_e": -0.88, "segregation_energy_eV": -0.09}}, {"form": "in place of Si, 2.4 Å from the plane (the roomiest site)", "such_places_per_nm2": 3.5, "r²SCAN": {"site_without_the_guest": {"neighbours": "4 Co at a mean 2.34 Å and 6 Si at a mean 2.66 Å", "Voronoi_volume_A3": 13.6}, "guest_to_neighbours_A": {"Co": [2.34, 2.37, 2.42, 2.44], "Si": [2.57, 2.58, 2.61, 2.63, 2.69, 2.82]}, "guest_Voronoi_volume_A3": 13.7, "largest_move_of_the_host_A": 0.12, "guest_Bader_charge_e": -0.2, "segregation_energy_eV": 0.29}}, {"form": "off its site, 3.2 Å from the plane, with one Si site left empty 2.3 Å away", "such_places_per_nm2": 1.17, "r²SCAN": {"site_without_the_guest": {"neighbours": "4 Co at a mean 2.30 Å, 6 Si at a mean 2.69 Å and 1 Ru at a mean 2.79 Å", "Voronoi_volume_A3": 13.0}, "guest_off_that_site_A": 2.31, "guest_to_neighbours_A": {"Si": [2.39, 2.4, 2.4, 2.4, 2.42, 2.42, 2.49], "Co": [2.63, 2.63, 2.64, 2.64, 2.71, 2.78]}, "guest_Voronoi_volume_A3": 11.4, "largest_move_of_the_host_A": 0.27, "guest_Bader_charge_e": -0.84, "segregation_energy_eV": 0.35}}, {"form": "off its site, 3.1 Å from the plane, with one Si site left empty 2.2 Å away", "such_places_per_nm2": 3.5, "r²SCAN": {"site_without_the_guest": {"neighbours": "3 Co at a mean 2.28 Å, 3 Ru at a mean 2.62 Å and 3 Si at a mean 2.63 Å", "Voronoi_volume_A3": 13.1}, "guest_off_that_site_A": 2.17, "guest_to_neighbours_A": {"Si": [2.37, 2.37, 2.4, 2.41, 2.44, 2.45, 2.48], "Co": [2.63, 2.64, 2.64, 2.66, 2.76, 2.79]}, "guest_Voronoi_volume_A3": 11.4, "largest_move_of_the_host_A": 0.48, "guest_Bader_charge_e": -0.83, "segregation_energy_eV": 0.52}}, {"form": "off its site, 3.1 Å from the plane, with one Si site (the tightest) left empty 2.2 Å away", "such_places_per_nm2": 3.5, "r²SCAN": {"site_without_the_guest": {"neighbours": "3 Co at a mean 2.27 Å, 3 Ru at a mean 2.51 Å and 3 Si at a mean 2.64 Å", "Voronoi_volume_A3": 12.4}, "guest_off_that_site_A": 2.24, "guest_to_neighbours_A": {"Si": [2.36, 2.41, 2.41, 2.41, 2.41, 2.44, 2.46], "Co": [2.63, 2.63, 2.63, 2.64, 2.68, 2.77]}, "guest_Voronoi_volume_A3": 11.3, "largest_move_of_the_host_A": 0.24, "guest_Bader_charge_e": -0.84, "segregation_energy_eV": 0.66}}, {"form": "in place of Si, 0.9 Å from the plane", "such_places_per_nm2": 1.17, "r²SCAN": {"site_without_the_guest": {"neighbours": "3 Co at a mean 2.29 Å, 3 Ru at a mean 2.46 Å and 3 Si at a mean 2.72 Å", "Voronoi_volume_A3": 13.1}, "guest_to_neighbours_A": {"Co": [2.28, 2.28, 2.28], "Ru": [2.55, 2.55, 2.55], "Si": [2.69, 2.69, 2.69]}, "guest_Voronoi_volume_A3": 13.5, "largest_move_of_the_host_A": 0.06, "guest_Bader_charge_e": -0.02, "segregation_energy_eV": 1.2}}], "lowest_form": {"segregation_energy_eV": {"r²SCAN": -0.09, "PBEsol": -0.23, "RPBE": -0.27}, "agreement": "The methods agree on the sign. In r²SCAN, PBEsol and RPBE the interface binds the guest. They span 0.18 eV, or 67% of the largest."}, "cohesion": {"method": "The cell is parted between its two materials by 13 Å of vacuum, with a dipole correction, and relaxed. The change in the work of separation is the guest's energy on the faces less that in its lowest form at the interface (Rice and Wang's measure), so a positive one strengthens it and a negative one embrittles it. This is ideal brittle parting, with no plasticity, and it matters only as far as the guest gathers there. r²SCAN relaxed 4 of the potential's forms on the faces. The two materials stay joined at the cell's second interface.", "lab_check": "This sort missed its lab check, of the sign of a guest's effect on adhesion. With the guest in the lowest form that counted on either face, r²SCAN (in some cases r²SCAN+rVV10) had the right sign in 12 of 13 cases where it lowers a measured adhesion, and in 6 of 11 where it raises one (3 of 11 before we found values on oxides' faces unsound, and stopped counting them). With the guest kept on the wire's face those were 9 of 13 and 9 of 11. Most of the measurements are loose, and a bare face can be far more reactive than a real one.", "with_the_guest_on_the_face_of_the_wire": {"form": "2.1 Å beneath the outermost plane of the face of CoSi2, with one Si site left empty 2.1 Å away", "r²SCAN": {"site_without_the_guest": {"neighbours": "3 Co at a mean 2.27 Å and 3 Si at a mean 2.59 Å"}, "guest_off_that_site_A": 2.11, "guest_to_neighbours_A": {"Si": [2.38, 2.38, 2.39, 2.46, 2.46, 2.47, 2.48], "Co": [2.61, 2.62, 2.62, 2.67, 2.67, 2.67]}, "guest_Voronoi_volume_A3": 11.5, "largest_move_of_the_host_A": 0.15, "guest_Bader_charge_e": -0.73, "change_in_work_function_eV": -0.3, "segregation_energy_eV": -0.79}, "change_in_work_of_separation_eV_per_guest": {"r²SCAN": -0.71, "PBEsol": -0.61, "RPBE": -0.55}, "at_this_coverage": {"r²SCAN": {"J_m2": -0.13, "percent_of_the_clean_work": -3.5}}, "agreement": "The methods agree on the sign. In r²SCAN, PBEsol and RPBE it lowers the work of this parting, which may not be the easiest. They span 0.16 eV, or 23% of the largest."}, "with_the_guest_on_the_face_of_the_other_material": "No form there counted, so there's no value, though that parting may be the easier one.", "notes_on_the_results": {"doubts": ["The clean CoSi2 parts more easily within itself, so this isn't where the joint would break, and its own atoms may also gain by staying on the other face."]}}, "structure": {"about": "The lowest form at the interface, relaxed in r²SCAN, in Å, from the guest outwards. The interface is normal to z.", "cell": [[9.396, 3.255, 0.0], [-7.517, 6.51, 0.0], [5.638, -1.085, 23.791]], "atoms": "Ru 0.00 0.00 0.00; Si -1.92 1.09 -0.83; Si 0.23 -0.38 2.33; Si 2.03 1.05 -0.69; Si 0.01 2.28 0.79; Si -1.96 -1.20 0.82; Si 0.03 -0.05 -2.45; Si 0.02 -2.34 -0.99; Co 0.04 2.12 -1.54; Co 0.15 -2.33 1.21; Co -1.86 -1.12 -1.53; Co -1.77 1.07 1.71; Co 1.90 -1.16 -1.52; Co 1.84 1.24 1.74; Si 3.51 -0.22 2.15; Ru 0.01 2.16 3.60; Si -1.52 -3.32 2.19; Si -3.71 2.11 0.56; Ru -1.22 -0.29 4.15; Co 3.55 -2.21 1.17; Si -0.02 4.28 -0.75; Si -3.77 0.20 2.17; Si 1.93 3.11 -2.37; Si -3.71 -2.23 -0.71; Si -1.81 3.22 -2.39; Si 3.81 2.09 0.77; Si 0.04 2.13 -3.88; Si -3.72 -0.10 -2.40; Si 1.89 -3.34 2.24; Ru 1.70 -0.05 4.11; Si -1.85 -1.14 -3.89; Si 1.92 -1.14 -3.86; Si 3.79 -0.08 -2.37; Si -1.87 -3.28 -2.40; Si -0.02 -4.48 0.57; Si 1.97 3.44 2.20; Si 1.90 -3.34 -2.41; Si 3.82 -2.24 -1.00; Si -2.24 3.31 2.19; Co -3.71 2.08 -1.70; Co 3.84 2.05 -1.55; Co 0.05 -0.05 -4.67; Ru 0.38 -2.55 3.96; Ru -2.71 1.83 4.09; Ru 2.75 2.32 4.13; Ru -2.37 -2.80 4.24; Ru 3.28 -2.31 3.93; Si 5.56 -1.09 0.73; Si -5.61 1.01 -0.95; Ru -3.90 -0.71 4.25; Si -3.72 2.11 -3.97; Co -5.60 1.07 1.28; Si 0.03 -2.21 -5.42; Si -1.83 1.03 -5.47; Si 1.91 1.04 -5.47; Co -1.83 3.20 -4.67; Co 1.91 3.19 -4.66; Co -3.72 -0.07 -4.69; Co 3.78 -0.05 -4.67; Co 5.71 -1.11 -1.57; Co 1.91 -3.29 -4.67; Co -1.86 -3.29 -4.69; Co 5.66 1.03 1.88; Ru 4.46 0.17 4.22; Ru 0.32 -1.01 6.15; Ru -1.25 1.27 6.19; Ru 1.42 1.49 6.18; Ru -2.40 -1.24 6.26; Si -5.60 -1.15 -3.89; Ru 3.05 -0.84 6.17; Ru -5.46 1.54 3.99; Si 0.03 4.29 -5.47; Si 0.04 -0.02 -6.97; Si 3.80 -2.22 -5.41; Si 5.67 -1.13 -3.90; Si -3.74 -2.23 -5.48; Ru -0.78 -3.52 6.17; Ru 1.90 -3.28 6.09; Ru -0.10 3.68 6.19; Ru -4.05 1.03 6.17; Ru 6.03 -2.08 4.14; Ru 4.15 1.72 6.25; Ru 2.62 3.98 6.15; Si -5.60 1.03 -5.42; Si -1.84 3.19 -6.96; Co 7.37 -2.20 1.74; Si -3.70 -0.06 -6.99; Si 3.78 0.00 -6.97; Si -1.88 -3.32 -6.99; Co -7.54 2.03 -1.68; Co -0.02 -2.19 -7.70; Co -1.81 1.03 -7.80; Co 1.90 1.09 -7.80; Ru 4.65 -3.04 6.14; Ru -1.11 -0.30 8.28; Ru 1.61 -0.12 8.30; Ru 5.83 -0.58 6.25; Ru 0.02 2.14 8.36; Ru 0.51 -2.62 8.26; Si 1.91 -1.12 -8.41; Si -7.50 2.12 -3.96; Co 3.83 -2.18 -7.70; Si -1.88 -1.11 -8.60; Co 0.00 4.27 -7.80; Si 0.03 2.13 -8.65; Co -3.74 -2.21 -7.81; Ru -2.73 1.90 8.30; Ru 2.71 2.39 8.28; Ru -3.91 -0.56 8.19; Ru 3.17 -2.41 8.27; Ru 4.33 0.09 8.19; Si -3.73 2.13 -8.41; Si -5.61 3.21 -6.96; Co -5.61 1.00 -7.70; Ru 8.63 -1.84 4.10; Ru 2.02 -4.82 8.26; Si -0.03 -2.21 -9.94; Si -7.52 -0.04 -6.96; Si -1.83 1.07 -10.09; Si 1.88 1.07 -10.09; Si -5.61 -1.15 -8.60; Si 5.69 -1.11 -8.60; Ru 0.26 -1.07 10.35; Ru 5.98 -2.17 8.28; Ru -2.53 -1.32 10.20; Ru -1.34 1.18 10.46; Ru 1.54 1.44 10.46; Ru 3.13 -0.84 10.31; Co 1.87 -1.17 -10.64; Ru 7.17 0.38 8.19; Si -3.73 -2.20 -10.07; Ru -4.11 0.94 10.31; Ru 4.29 1.66 10.20; Co -1.95 -1.09 -11.05; Ru 2.69 3.95 10.35; Co 0.03 2.14 -11.21; Si -5.58 1.01 -9.94; Si -7.49 2.13 -8.41; Si -3.71 4.36 -9.94; Co -3.76 2.19 -10.64; Si 0.07 -0.25 -11.51; Ru 1.91 -3.29 10.93; Ru 4.64 -2.97 10.35; Ru 5.83 -0.43 10.20; Si 3.67 -0.21 -11.54; Si -1.64 -3.29 -11.54; Si -2.07 3.30 -11.51; Si -3.83 0.16 -11.54; Ru 8.71 -1.86 8.30; Co -5.59 -1.22 -11.05; Co 5.74 -1.04 -11.05; Ru 7.39 -2.71 10.46; Co -7.43 2.14 -10.64; Si -5.61 3.22 -11.52; Ru 8.57 -0.19 10.31; Si -7.32 0.12 -11.51; Si -9.37 1.02 -10.09"}, "run_times": ["relaxations with the learned potential PET-MAD, which propose the guest's sites, 3 runs (96 to 157 atoms): 38 to 293 s each on 16 vCPUs (AMD EPYC, Intel Xeon).", "r²SCAN relaxation, 14 runs (96 to 157 atoms): 70 to 1,390 s each on 8 vCPUs (AMD EPYC, AMD EPYC 9755, Intel Xeon).", "r²SCAN single point, with a search for lower electronic states, in the DFT code, 2 runs (96 atoms): 477 to 795 s each on 8 vCPUs (AMD EPYC).", "PBEsol stresses of the perfect crystal, for its lattice, in the DFT code (3 atoms): 6 s on 16 vCPUs (AMD EPYC).", "PBEsol single point, with a search for lower electronic states, in the DFT code, 2 runs (96 atoms): 176 to 221 s each on 8 vCPUs (AMD EPYC).", "RPBE stresses of the perfect crystal, for its lattice, in the DFT code (3 atoms): 6 s on 16 vCPUs (AMD EPYC).", "RPBE single point, with a search for lower electronic states, in the DFT code, 2 runs (96 atoms): 163 to 270 s each on 8 vCPUs (AMD EPYC).", "r²SCAN single point, with a search for lower electronic states, in the DFT code, 8 runs (157 atoms): 1,035 to 3,216 s each on 16 vCPUs (AMD EPYC, Intel Xeon).", "PBEsol single point, with a search for lower electronic states, in the DFT code, 2 runs (157 atoms): 502 to 888 s each on 16 vCPUs (AMD EPYC, Intel Xeon).", "PBEsol single point, with a search for lower electronic states, in the DFT code (157 atoms): 26 s on one H200.", "RPBE single point, with a search for lower electronic states, in the DFT code, 2 runs (157 atoms): 505 to 1,054 s each on 16 vCPUs (AMD EPYC, Intel Xeon).", "RPBE single point, with a search for lower electronic states, in the DFT code (157 atoms): 28 s on one H200.", "r²SCAN relaxation (157 atoms): 15 s on one H200.", "r²SCAN relaxation, 6 runs (157 atoms): 226 to 1,827 s each on 16 vCPUs (AMD EPYC, Intel Xeon).", "r²SCAN single point, with a search for lower electronic states, in the DFT code, 2 runs (157 atoms): 83 to 90 s each on one H100.", "PBEsol single point, with a search for lower electronic states, in the DFT code, 2 runs (157 atoms): 30 to 33 s each on one H100.", "RPBE single point, with a search for lower electronic states, in the DFT code, 2 runs (157 atoms): 30 s each on one H100."]}